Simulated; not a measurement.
{"formula": "BiScS2", "space_group": "P2/c", "property": "optical response and colour of a metal", "method": {"name": "r²SCAN+rVV10", "program": "dft", "known_error": "In our tests on 21 metals, its reflectance near 633 nm missed the measured one by 4 percentage points in the median, but by 19 to 28 in copper, TiN and AuAl₂, and in an earlier test by 38 in VN."}, "notes": ["The spectrum is that of independent particles, without local fields or spin–orbit coupling. The free electrons' damping isn't calculated, but taken as 0.1 eV. The transitions between bands are smeared by 0.1 eV, and their lifetimes, which would smooth peaks and dips, are left out.", "A reflectance is a flat surface's at normal incidence, and the colour is that of its mirror reflection in daylight. They and ε are means over polarisations. The film is free-standing and has that mean ε, and the sunlight is AM1.5G. The sphere is far smaller than the wavelength, and a value for a range is a mean over photon energy. The dip is the lowest clear local minimum from 390 to 750 nm, and its place is only rough.", "The lowest plasmon is taken as the first energy at which ε₁ rises through zero with an ε₂ under 2, or under 5 if that zero is sharp. The strongest peak of energy loss can lie far higher."], "structure": {"cell": {"a": 8.655, "b": 3.657, "c": 6.367, "beta": 104.25}, "sites": [["Bi", "2e", 0, 0.1797, 0.25], ["Sc", "2f", 0.5, 0.7474, 0.25], ["S", "4g", 0.3295, 0.2452, 0.3602]], "relaxed_in": "r²SCAN+rVV10", "starting_structure": "a calculated one from the Alexandria database"}, "values": {"unscreened_plasma_energy_of_free_electrons_eV": 4.19, "least_unscreened_plasma_energy_over_polarisations_eV": 0.79, "polarisation_of_plasmon_and_onset": "in the direction in which the crystal conducts best", "lowest_plasmon_eV": 7.4, "interband_onset_eV": null, "reflectance_percent": {"450 nm": 32, "550 nm": 40, "633 nm": 35, "650 nm": 33}, "permittivity_at_633_nm": {"ε1": 11, "ε2": 7.0}, "dip_in_reflectance": {"wavelength_nm": 730, "reflectance_percent": 27}, "interband_ε2": {"0.5 eV": 0.32, "0.75 eV": 0.15, "1 eV": 0.46, "1.25 eV": 1.9, "1.5 eV": 3.0, "2 eV": 7.7, "3 eV": 11, "5 eV": 6.8}, "colour_CIELAB": {"L*": 68, "a*": -4, "b*": 7, "C*": 8}, "sunlight_absorbed_by_an_opaque_piece_percent": 55, "daylight_through_a_10_nm_film_percent": 38, "width_of_hyperbolic_range_eV": 1.16, "absorption_of_a_small_sphere_in_water_um2_per_um3": {"400 to 700 nm": 14, "700 to 1350 nm": 13}, "mean_interband_ε2_from_800_to_2500_nm": 1.1}, "ground_state": {"method": "r²SCAN+rVV10", "program": "dft", "energy_above_hull_meV_per_atom": 41, "magnetic_order": "none"}, "notes_on_the_results": {"notes": ["The free electrons' plasma energy is 4.19 eV (5.4 along c, 4.8 along b and 0.8 perpendicular to the bc plane). The plasmon is given for light polarised in the direction in which the crystal conducts best. That polarisation's ε₁ first rises through zero at 1.63 eV, but with an ε₂ of 3.0 that is too damped to count as a plasmon. With such a loss a zero counts only if its width is under a fifth of its energy, and this one's width is 0.36 eV. The lowest zero that is sharp, or has little loss, is the plasmon at 7.40 eV.", "Up to 8 eV, the mean ε₂ of the transitions between bands has local peaks of 12 at 2.2 eV and 12 at 3.2 eV. For light polarised in the direction in which the crystal conducts best, the ε₂ of the transitions between bands is already over 1 at 0.3 eV, the lowest energy that is looked at, so no onset is given. But it falls under 1 higher up. Counting only energies below 5 eV, it stays there longest from 0.46 eV, and that stretch ends at 1.26 eV. A clear window, in which it stays under 1 just above the plasmon, is looked for only where the plasmon lies under 5 eV.", "At 633 nm, by axis, ε is 4.6 + 5.7i along c, 8.2 + 9.9i along b and 20 + 5.3i perpendicular to the bc plane. Depending on the polarisation, the reflectance runs from 26 to 41%, a contrast of 15 points.", "Between 0.5 and 5 eV, a small sphere of it in water absorbs with its most prominent peak at 1.42 eV, where its cross-section for each volume is 24 μm² per μm³ and ε is −3.8 + 2.7i for the polarisation that absorbs most. By 5 eV that cross-section has risen further, to 51. The sphere's plasmon needs ε₁ near −3.5 and a small ε₂.", "From 0.3 eV, the lowest energy that is looked at, to 1.46 eV the crystal is hyperbolic: ε₁ is negative for one polarisation and positive for another, and in both larger in size than ε₂. The loss matters least at 0.92 eV, where ε is −25 + 3.8i along c and 15 + 0.41i perpendicular to the bc plane. Its upper end is set by the negative ε₁, and just beyond it ε is −2.8 + 2.8i along c.", "The remaining notes are on the crystal's structure and ground state.", "The crystal's relaxation began in space group P-1 with 8 atoms in the primitive cell, and ended within 0.03 Å of the higher symmetry of space group P2/c."]}, "run_times": {"this_property": ["r²SCAN+rVV10 single point with independent-particle optics (8 atoms, 336 k-points, 65 empty bands): 20 min on 16 vCPUs (AMD EPYC)."]}}